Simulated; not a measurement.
{"formula": "Mg17RhAl11", "space_group": "Cm", "property": "plasma frequency and Fermi velocity", "method": {"name": "r²SCAN", "program": "The DFT code and BoltzTraP2 26.3.1", "known_error": "In our tests on 28 metals, its plasma frequencies missed the measured ones by 13% in the median and were mostly too high, most of all in the magnets Fe and FeSn, at 1.7 and 2.6 times the measured."}, "notes": ["BoltzTraP2 interpolated the bands from 2211 irreducible k-points. The sums over the Fermi surface are at 300 K, without spin–orbit coupling. The plasma frequency is Drude's, unscreened. All electrons are taken to have one mean free path λ, which isn't calculated. Correlations that make electrons heavier are left out."], "structure": {"cell": {"a": 10.398, "b": 14.766, "c": 8.893, "beta": 125.02}, "sites": [["Mg", "2a", 0, 0, 0], ["Mg", "2a", -0.0016, 0, 0.6357], ["Mg", "2a", 0.3198, 0, 0.7055], ["Mg", "2a", 0.3534, 0, 0.3413], ["Mg", "2a", 0.616, 0, 0.2783], ["Mg", "4b", 0.0181, 0.3019, 0.3106], ["Mg", "4b", 0.0475, 0.3605, 0.9969], ["Mg", "4b", 0.2027, 0.2003, 0.6807], ["Mg", "4b", 0.3315, 0.3328, 0.0036], ["Mg", "4b", 0.342, 0.3448, 0.3837], ["Mg", "4b", 0.4427, 0.1578, 0.595], ["Rh", "2a", 0.8277, 0, 0.1818], ["Al", "2a", 0.6454, 0, 0.8382], ["Al", "4b", -0.002, 0.1819, 0.8084], ["Al", "4b", 0.0858, 0.0903, 0.3568], ["Al", "4b", 0.1869, 0.1826, 0.1841], ["Al", "4b", 0.2256, 0.4086, 0.6301], ["Al", "4b", 0.276, 0.0897, 0.9917]], "relaxed_in": "r²SCAN", "starting_structure": "a calculated one from the Materials Project"}, "values": {"plasma_frequency_eV": 3.45, "rms_fermi_velocity_1e5_m_per_s": 5.1, "resistivity_times_mean_free_path_1e-16_ohm_m2": 22.7, "lowest_plasma_frequency_eV": 3.35, "highest_plasma_frequency_eV": 3.59, "resistivity_times_mean_free_path_along_best_axis_1e-16_ohm_m2": 21.0, "resistivity_times_mean_free_path_along_worst_axis_1e-16_ohm_m2": 24.0}, "ground_state": {"method": "r²SCAN", "program": "dft", "energy_above_hull_meV_per_atom": 20, "magnetic_order": "none"}, "notes_on_the_results": {"notes": ["The plasma frequency is 3.59 eV normal to the bc plane, 3.40 along b and 3.35 along c, with a root mean square of 3.45. On their own k-mesh, these sums have 0.34 states per eV and atom at the Fermi level.", "The resistivity times λ is 21.0 × 10⁻¹⁶ Ω m² at 3° from the normal to the bc plane, 23.5 along b and 24.0 at 3° from c, with a harmonic mean of 22.7."]}, "run_times": {"this_property": ["r²SCAN single point with band energies, 10 runs (29 atoms, 90 k-points): from 21 s (bands at 48 k-points) to 3.9 min (bands at 1,105 k-points) on 16 vCPUs (AMD EPYC), summing to 21 min.", "BoltzTraP2, band interpolation and Boltzmann transport, 5 runs (29 atoms): from 5 s (11 bands, 48 irreducible k-points) to 33 s (12 bands, 2,211 irreducible k-points) on 4 vCPUs (AMD EPYC), summing to 62 s.", "Together these used 5.7 vCPU-hours."]}}